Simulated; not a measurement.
{"formula": "Cu(NH3)5F2·NH3", "space_group": "P2_1", "property": "relaxed structure and formation energy", "method": {"name": "r²SCAN+rVV10", "program": "dft", "known_error": "On molecular and organic crystals with hydrogen in our tests, none with a Hubbard U, it put 14 formation energies 0.1 eV per atom below their measured enthalpies, and made volumes 5% too small, on average. Its competing phases and elements may have used any of our builds. Put on one zero, their energies agreed within 0.13 meV per atom in nine of ten, but about one magnetic run in fifty ended in another state."}, "notes": ["A learned potential took the relaxation's first steps, and DFT finished it. No distortion of lower symmetry was looked for, except any that an order of spins or orbitals brings, so the crystal may be unstable against one.", "The hull is built from a list of measured and predicted phases of these elements, in the same method. Most of those were relaxed by a learned potential and then loosely by DFT, which in a few left the potential's cell as it was.", "In our tests the cohesive energies of 22 transition metals missed by 0.4 eV per atom on average, and a compound carries its elements' errors in proportion.", "The formation energy leaves out zero-point energy, which matters with so much hydrogen, and in our tests those of compounds rich in N–H bonds lay 0.06 to 0.19 eV per atom below their measured enthalpies.", "The cohesive energy is relative to free atoms, and not to free molecules.", "A label such as N1 counts that element's sites, in the structure's order.", "The formation energy is relative to fcc Cu, N₂ molecules, H₂ molecules and F₂ molecules.", "Our list of phases has no other structure of this formula, so none was compared.", "Without a U, the gap in r²SCAN+rVV10 of a compound with moments on an open d shell can be several times too narrow.", "r²SCAN+rVV10 can choose the wrong magnetic order, or give one to a crystal that really has none."], "caution": "Some of these results are doubtful; see the notes after them.", "values": {"formation_energy_eV_per_atom": -0.595, "energy_above_hull_meV_per_atom": 15, "cohesive_energy_eV_per_atom": 3.44, "band_gap_eV": 1.87, "density_g_per_cm3": 1.71, "volume_Å3_per_atom": 7.31, "magnetic_order": "antiferromagnetic", "kind_of_order_is_decided_in_this_method": false, "net_moment_μB_per_formula_unit": 0.0, "dimensions_of_bonding": 0, "is_polar": true, "nearest_neighbours_Å": {"N–H": 1.02, "H–F": 1.79, "Cu–N": 2.01}, "neighbours": {"Cu": "5 N at 2.01 to 2.27 Å", "N1, N2, N3 and N4": "3 H at 1.02 to 1.03 Å and 1 Cu at 2.01 to 2.04 Å", "N5": "3 H at 1.02 Å and 1 Cu at 2.27 Å", "N6": "3 H at 1.02 Å", "H1, H2, H3, H4, H5, H6, H8, H11, H12, H14, H17 and H18": "1 N at 1.02 to 1.03 Å, facing 1 F at 1.79 to 1.95 Å (N–H···F 158 to 176°)", "H7": "1 N at 1.02 Å, facing 1 F at 2.53 Å (N–H···F 132°)", "H9": "1 N at 1.03 Å, facing 1 N at 2.04 Å (N–H···N 171°)", "H10": "1 N at 1.02 Å, facing 1 F at 2.49 Å (N–H···F 138°)", "H13": "1 N at 1.02 Å, facing 1 N at 2.52 Å (N–H···N 157°)", "H15 and H16": "1 N at 1.02 Å, facing 1 F at 2.13 to 2.17 Å (N–H···F 156 to 158°)", "F1": "6 H at 1.84 to 1.93 Å", "F2": "2 H at 1.79 and 1.82 Å (141° apart)"}, "lowest_mixture_of_other_formulas": [{"formula": "NH4F·NH3", "space_group": "Pca2_1", "share_of_atoms": 0.741, "formation_energy_eV_per_atom": -0.725, "structure_is_from": "the Materials Project"}, {"formula": "NH3", "space_group": "P2_13", "share_of_atoms": 0.198, "formation_energy_eV_per_atom": -0.365, "structure_is_from": "the Materials Project"}, {"formula": "Cu", "share_of_atoms": 0.037}, {"formula": "N2", "space_group": "P4_2/mnm", "share_of_atoms": 0.025, "formation_energy_eV_per_atom": -0.047, "structure_is_from": "the Materials Project"}], "energy_above_that_mixture_meV_per_atom": 15}, "structure": {"cell": {"a": 7.165, "b": 5.977, "c": 9.902, "beta": 111.36}, "sites": [["Cu", "2a", 0.1286, -0.0099, 0.2931], ["N", "2a", 0.0354, 0.7227, 0.649], ["N", "2a", 0.0768, 0.4822, 0.9099], ["N", "2a", 0.1866, 0.6606, 0.2738], ["N", "2a", 0.3411, -0.0041, 0.494], ["N", "2a", 0.35, 0.1524, 0.2075], ["N", "2a", 0.473, 0.1766, 0.8436], ["H", "2a", -0.0017, 0.9474, 0.0219], ["H", "2a", 0.0545, 0.3205, 0.4337], ["H", "2a", 0.0642, 0.5794, 0.203], ["H", "2a", 0.1098, 0.8196, 0.7375], ["H", "2a", 0.1405, 0.6377, 0.9349], ["H", "2a", 0.1358, 0.6365, 0.6164], ["H", "2a", 0.1853, 0.3652, 0.9243], ["H", "2a", 0.2287, 0.58, 0.3716], ["H", "2a", 0.3015, 0.6473, 0.2355], ["H", "2a", 0.3248, 0.8755, 0.5611], ["H", "2a", 0.3133, 0.0859, 0.1059], ["H", "2a", 0.342, 0.1494, 0.5401], ["H", "2a", 0.3677, 0.3199, 0.1989], ["H", "2a", 0.3761, 0.0824, 0.8745], ["H", "2a", 0.3892, 0.2815, 0.7633], ["H", "2a", 0.4448, 0.7727, 0.0703], ["H", "2a", 0.4766, 0.9726, 0.4825], ["H", "2a", 0.4863, 0.0906, 0.2719], ["F", "2a", 0.1785, 0.9417, 0.9263], ["F", "2a", 0.2993, 0.4605, 0.5636]], "relaxed_in": "r²SCAN+rVV10", "before_relaxation": {"source": "a calculated one from the Materials Cloud three-dimensional crystals database, as copied in the data set Massive Atomic Diversity", "space_group": "P2_1", "cell": {"a": 7.148, "b": 6.018, "c": 9.98, "beta": 110.84}, "sites": [["Cu", "2a", 0.1366, 0, 0.2887], ["N", "2a", 0.038, 0.7195, 0.6521], ["N", "2a", 0.064, 0.496, 0.9114], ["N", "2a", 0.1799, 0.6651, 0.2759], ["N", "2a", 0.3418, 0.0099, 0.4871], ["N", "2a", 0.359, 0.1514, 0.2069], ["N", "2a", 0.4825, 0.1643, 0.8395], ["H", "2a", 0.0134, 0.965, 0.0198], ["H", "2a", 0.0515, 0.3184, 0.4303], ["H", "2a", 0.0537, 0.5865, 0.2067], ["H", "2a", 0.1142, 0.816, 0.7405], ["H", "2a", 0.1295, 0.6525, 0.933], ["H", "2a", 0.1375, 0.6285, 0.6187], ["H", "2a", 0.1726, 0.3774, 0.9264], ["H", "2a", 0.2196, 0.5882, 0.375], ["H", "2a", 0.2958, 0.641, 0.2371], ["H", "2a", 0.319, 0.8925, 0.5542], ["H", "2a", 0.3246, 0.0856, 0.1052], ["H", "2a", 0.3387, 0.1666, 0.5299], ["H", "2a", 0.3779, 0.3202, 0.1995], ["H", "2a", 0.3822, 0.0749, 0.872], ["H", "2a", 0.3998, 0.2688, 0.7582], ["H", "2a", 0.4339, 0.7624, 0.0758], ["H", "2a", 0.4814, 0.9838, 0.4791], ["H", "2a", 0.4951, 0.0883, 0.2726], ["F", "2a", 0.1873, 0.9426, 0.9264], ["F", "2a", 0.2963, 0.4587, 0.5621]]}}, "notes_on_the_results": {"notes": ["The lowest orders that were compared lie within 1 meV per magnetic atom of each other, so in this method the crystal would order only below about 10 K, if at all, unless other pairs of spins couple more strongly.", "The strongest bonds, judged by their lengths, form separate CuN₅H₁₅ and NH₃ groups and single F atoms, and the shortest contact between those is H–F at 1.79 Å. Between atoms other than H it is N–F at 2.81 Å.", "The magnetic order is undecided, since the lowest states are too close to rank with confidence.", "The gap depends on the order: in r²SCAN+rVV10 and on the same k-points, another state, with a net moment of 1.0 μB per formula unit, has a gap that is 0.15 eV narrower.", "Whether the band gap is direct is left open, since the calculated cell is nearly 2 copies of a smaller one, whose bands it folds together."]}, "run_times": {"relaxation_and_ground_state": ["The learned potential PET-MAD, first guess at the structure, which DFT may not use (54 atoms): 26 s on 4 vCPUs (AMD EPYC).", "r²SCAN+rVV10 single point, 17 runs: from 6 s (54 atoms, 18 k-points, light settings) to 18 s (54 atoms, 18 k-points, spin-polarised, light settings) on 16 vCPUs (AMD EPYC), summing to 3.3 min.", "r²SCAN+rVV10 relaxation, 3 runs (54 atoms, spin-polarised): from 29 s to 54 s (both of those: 96 k-points, 2 steps) on 16 vCPUs (AMD EPYC), summing to 2.1 min.", "r²SCAN+rVV10 single point with band energies, 2 runs (54 atoms, 96 k-points, spin-polarised): 87 s (bands at 86 k-points) and 93 s (bands at 111 k-points) on 16 vCPUs (AMD EPYC).", "Together these used 2.3 vCPU-hours."]}}